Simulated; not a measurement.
{"formula": "BaSrSi", "space_group": "Pnma", "property": "spin–orbit splittings at the band edges", "method": {"name": "r²SCAN with spin–orbit coupling", "program": "dft", "known_error": "In our tests on 11 semiconductors with no atom heavier than tellurium, r²SCAN's split-off energies were typically 5% under the measured ones (in Carrier and Wei, arXiv:cond-mat/0403409), while its gaps are usually too narrow, and its spin splittings have had only one test against measurement (Sakano et al., arXiv:1205.3005)."}, "notes": ["The bands, and so the gap, were made self-consistent with spin–orbit coupling, with no atom moved.", "The crystal has an inversion, which with time reversal keeps every level twofold, so no band's spins are split."], "caution": "The crystal's structure or ground state is in some doubt; see the notes after the results.", "values": {"r²SCAN_gap_without_the_coupling_eV": 0.16, "r²SCAN_gap_with_the_coupling_eV": 0.17, "valence_top_at": "Γ", "conduction_bottom_at": "Γ", "valence_spin_splitting_meV": 0, "valence_spin_splitting_coefficient_α_eV_Å": 0, "conduction_spin_splitting_meV": 0, "conduction_spin_splitting_coefficient_α_eV_Å": 0}, "structure": {"cell": {"a": 8.598, "b": 5.25, "c": 9.614}, "sites": [["Ba", "4c", 0.0259, 0.25, 0.1754], ["Sr", "4c", 0.1447, 0.25, 0.579], ["Si", "4c", 0.2671, 0.25, 0.8971]], "relaxed_in": "r²SCAN", "starting_structure": "a calculated one from the Alexandria database"}, "ground_state": {"method": "r²SCAN", "program": "dft", "energy_above_hull_meV_per_atom": 0, "magnetic_order": "none"}, "notes_on_the_results": {"notes": ["Without the coupling, neither edge is a threefold level that lies clear of the other bands, so no split-off energy is given.", "The remaining notes are on the crystal's structure and ground state.", "Learned potentials relaxed some other structures of this formula and put them higher, and DFT didn't calculate them, so one may still be lower.", "In r²SCAN, a gap as narrow as this crystal's is often half the real one, or less."]}, "run_times": {"this_property": ["r²SCAN+SOC single point with band energies (12 atoms, 54 k-points, with a search for the band edges over many further k-points): 20 s on 16 vCPUs (AMD EPYC)."]}}